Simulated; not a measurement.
{"fragment": "SiH3SiH", "formula": "Si2H4", "face": "CoSi₂(110)", "about": "Part of a network of reactions for the thermal atomic layer deposition of CoSi2 on itself. The slab was cut from the crystal at rev-vdW-DF2's lattice (a = 5.349 Å), and is 7.6 Å thick, with its lowest 60% of atoms held and Co and Si outermost. In rev-vdW-DF2 its surface energy is 16% above that of the lowest face that was tried, (111), at chemical potentials midway between those of the film's equilibria with its two neighbouring solids. In rev-vdW-DF2's tests of this slab with Cl, CO and an adatom, a finer k-mesh than the energies' moved an energy of adsorption by up to 0.03 eV (1.8%), a wider cell (where the site was the same) by 0.02 eV (1.3%), and more held layers by 0.03 eV (1.8%), where the percentages are of those energies' mean size.", "method": "Plane-wave PAW DFT. rev-vdW-DF2 made the structures and vibrations, from starts that learned potentials proposed, and r²SCAN+rVV10, optB88-vdW and RPBE are single points on those structures. optB88-vdW is close kin to rev-vdW-DF2, so their agreement shows little, and RPBE has no dispersion, so it binds large fragments too weakly. A star marks what is adsorbed. Each fragment is alone in its cell on a clean face, where a film that grows is crowded and rough. Energies are electronic, with no zero-point energy unless they say so. The slab is Co30Si60, with its lowest 54 atoms held, in a cell of 1.21 nm² by 25 Å, with a dipole correction. Its k-mesh is 2×2 shifted for structures and 3×3 shifted for energies, which are extrapolated from a Gaussian smearing of 0.2 eV. Each energy had a search for lower electronic states. rev-vdW-DF2's also tested for a magnet, and the other methods have spin only where it found one. Free molecules and solids were relaxed in rev-vdW-DF2 too, in cells and meshes of their own, and each method has one cutoff for them and the slab. Atoms count as bonded within 1.22 times the sum of their covalent radii plus 0.1 Å, and hollows of different stacking aren't told apart. Wavenumbers are with the slab held still, so by the reduced mass the stretch of a bond to one of its atoms is too low, by up to about half where that atom is much the lighter.", "search": "The learned potential PET-MAD relaxed 40 starts, which were made by docking it at random sites. It then tried 16 changes to the lowest. Another learned potential relaxed 96 more starts. DFT relaxed 4 of the proposed structures.", "known_errors": ["Against 9 binding energies of H, O and small molecules on Ru, Rh and Ir, derived from measurements, the mean absolute error was 0.33 eV (29% of the mean size) in rev-vdW-DF2, 0.49 (43%) in r²SCAN+rVV10, 0.33 (29%) in optB88-vdW and 0.29 (25%) in RPBE. In rev-vdW-DF2, all of them were too strong. RPBE's error is mostly that of NH₃ and two alkanes, which it binds too weakly or not at all. In rev-vdW-DF2, 7 differences between them of over 0.2 eV (0.61 on average) were 25% off, and 100% had the right sign. So rev-vdW-DF2 missed our pass mark (0.2 eV and 25%, with differences under 50% off and 85% right in sign). Trends between faces are barely tested. No measured case had a halogen, a precursor or a large ligand, or was on Mo or a compound.", "A random 75 early fragments were searched again, about three times as hard and from another seed. In rev-vdW-DF2 that found a state over 0.1 eV lower (3% of a mean formation energy) in 6 of them, by at most 0.8 eV. The larger ones among them had had about 50 to 65 starts on PET-MAD, where later ones have 112."], "first_starts_that_became_something_else_on_PET-MAD": {"SiH2SiH* + H*": 22, "SiH3* + SiH*": 3, "SiH3Si* + H*": 3, "SiH2* + SiH* + H*": 1}, "formation_energy_eV": {"reaction": "2 SiH4(g) → SiH3SiH* + 2 H2(g)", "rev-vdW-DF2": -1.65, "r²SCAN+rVV10": -1.93, "optB88-vdW": -1.44, "RPBE": -0.92, "range": "1.01 eV, 68% of their mean size (0.49 eV without RPBE)", "signs": "agree"}, "in_rev-vdW-DF2": {"bonded": "Si to 1 Co and 2 Si (×2); H to 1 Co", "bonds_to_the_slab_Å": {"Si1–Co(s)": [2.35], "Si1–Si(s)": [2.47, 2.52], "Si3–Co(s)": [2.31], "Si3–Si(s)": [2.9, 2.9], "H6–Co(s)": [1.53]}, "own_bonds_Å": {"Si1–H2": 1.5, "Si1–Si3": 2.39, "Si3–H4": 1.5, "Si3–H5": 1.5, "Si3–H6": 1.88}, "bader_charge_e": 0.07, "bader_charges_e": {"Si1": 0.56, "H2": -0.61, "Si3": 1.66, "H4": -0.63, "H5": -0.63, "H6": -0.27}, "work_function_eV": {"clean": 5.09, "with_it": 5.05}, "d_band_centre_of_the_bonded_atoms_when_clean_eV": -1.17, "largest_move_of_a_slab_atom_Å": 0.19, "wavenumbers_cm-1": "125 153 161 233 270 345 402 445 494 517 606 665 723 897 1798 2070 2077 2078", "poses_and_their_eV_above_it_on_the_structures_mesh": [["Si to 1 Co and 2 Si (×2); H to 1 Co", 0.0], ["Si to 1 Co and 2 Si", 0.81]], "structure_Å": "Si1 0.00 0.00 1.63; H2 -0.71 -0.27 2.93; Si3 2.20 0.81 2.09; H4 2.77 -0.26 2.98; H5 1.94 2.00 2.97; H6 3.90 1.43 1.61; Co(s) -1.61 -0.47 -0.01; Si(s) -0.93 1.79 0.11; Si(s) 0.30 -1.90 0.08; Co(s) 3.41 1.24 0.17; Si(s) 1.52 2.63 -0.06; Si(s) 2.82 -1.00 -0.08"}, "doubts": ["Some of these results are doubtful; see the notes after them."], "notes_on_the_results": {"doubts": ["In DFT 1 of its 4 starts didn't stay whole, and the lowest of those became SiH2SiH* + H*, so this minimum may be a high and short-lived one, whose energy is no guide to how strongly the face binds it."]}, "run_times": ["a search for a fragment's poses with the learned potential PET-MAD (96 atoms): 422 s on 16 vCPUs (Intel Xeon).", "relaxations with a learned potential, and not DFT (96 atoms): 13 s on one shared H100.", "rev-vdW-DF2 relaxation of a slab, 5 runs (90 to 96 atoms): 25 to 192 s each on 16 vCPUs (AMD EPYC).", "rev-vdW-DF2 single point on a slab, with a search for lower electronic states, 3 runs (90 to 96 atoms): 59 to 470 s each on 16 vCPUs (AMD EPYC, Intel Xeon).", "r²SCAN+rVV10 single point on a slab, with a search for lower electronic states, 2 runs (90 to 96 atoms): 132 to 157 s each on 16 vCPUs (AMD EPYC, Intel Xeon).", "optB88-vdW single point on a slab, with a search for lower electronic states, 2 runs (90 to 96 atoms): 153 to 154 s each on 16 vCPUs (Intel Xeon).", "RPBE single point on a slab, with a search for lower electronic states, 2 runs (90 to 96 atoms): 38 s each on 16 vCPUs (AMD EPYC, Intel Xeon).", "rev-vdW-DF2 force constants of an adsorbate by finite differences in the DFT code (96 atoms): 1,319 s on 16 vCPUs (Intel Xeon)."]}